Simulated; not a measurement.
{"property": "binding energies and charge levels of a defect pair", "host": "bulk 2H-WSe₂", "formula": "WSe2", "space_group": "P6_3/mmc", "defect": "a vacancy of Se next to a vacancy of Se", "symbol": "v_Se–v_Se", "method": "The defects' values and the gaps are calculated by DFT, and not measured. The main ones are the hybrid HSE06's, with r²SCAN's beside them where those were obtained. The program is the DFT code, a plane-wave PAW code, at 420 eV, with one mean-value k-point in each supercell. In every functional the cell is held at the measured lattice, and the host's sites and the distances between them are r²SCAN's. At each charge r²SCAN relaxed many starts in the small cell (sites, bonds made or broken, spins and random moves), and the best of those in the main cell. HSE06 then relaxed the best few at the charges that might be stable, with further starts where a carrier might settle on one atom. Charged cells have Kumagai and Oba's correction (Phys. Rev. B 89, 195205), by our own code, with the static permittivity. Band edges are the perfect crystal's in the same functional, a hybrid's from a coarse mesh plus r²SCAN's change to a fine one, and they aren't shifted to the measured gap. As a check of the size, r²SCAN's lowest structures were relaxed again in the large cell. There is no spin–orbit coupling, dispersion term or vibrational energy. Each run's spin is collinear and fixed. Open shells with no net spin were tried only on dangling bonds in a covalent crystal, or where some moments had turned over by themselves. Holes on separate anions were mostly tried only with parallel spins, so their net spin is undecided.", "known_error": "Against 60 measured levels of pairs, most of them in Si and none a deep one in an oxide, this method's HSE06 missed by 0.09 eV on average and by at most 0.42, so close levels or spins may be in the wrong order, and 14 of the 60 came out metastable or at or beyond a band's edge. Against 18 measured binding energies HSE06 missed by 0.21 eV on average and by at most 0.74, nearly always binding too strongly. Other functionals' values weren't checked against measurements. Levels in wide-gap oxides and nitrides are probably less sure, since they move with the share of exact exchange. The large cell moved about 95% of r²SCAN's levels and bindings by 0.09 eV or less, though it tends to move a layered host's further. Searching 61 defects again, with three times the random moves, found a lower state in HSE06 for 5 of them, by 0.2 to 0.5 eV, and at 7 of 183 stable charges.", "definitions": "The two parts are nearest neighbours of their kinds of site, and an interstitial lies beside its partner or on an atom beside it. A binding energy is the separate parts' energy less the pair's, so it's positive where they attract. At a fixed charge the parts share it in the cheapest way that their counted states allow, which may leave a hole (h⁺) or an electron (e⁻) to the crystal. At a given Fermi level each has its own stable charge, and electrons come and go at that level. A neutral defect is the lowest of its neutral state and its charged ones with their carriers given to the crystal, at the band's edge or self-trapped. Each charge has the lowest sites, shape and spin that were found for it, so a level may join states on unlike sites. Levels are thermodynamic. Stable charges, structures and unlabelled values are HSE06's. A level at or just beyond an edge is of a localised state, and may lie inside the real gap, above all where HSE06's is too narrow. Another functional's values are for the same charges, from its own valence band, and may lie outside its own gap. They're left out where no such state was obtained in it, or its lowest isn't counted. A state isn't counted if a carrier has over 30% of its weight spread on the far half of the atoms, so shallow, hydrogen-like levels are missing, and such a donor or acceptor shows as charged across the gap. Nor is one in which the host breaks down at an extreme charge, by joining its anions with more holes than the parts bring or by further atoms leaving their sites, though most that have a milder charge's shape do count, as do most pairs with v_O at +2. Such states weren't searched in full. A state's energy is its cell's less the perfect cell's, with its electrons exchanged at the valence band's top and no reservoir for its atoms. Its nearest atoms are in Å from its middle. An atom's moment is the spin in its share of the cell, which can be a neighbour's dangling bond's. A small v is a vacancy.", "notes_with_values_in_HSE06_unless_they_name_another_method": [], "band_gap_eV": {"HSE06": 1.45, "r2SCAN": 1.1}, "binding_energies": {"at_fixed_charge": [{"reaction": "v_Se(0) + v_Se(0) → v_Se–v_Se(0)", "binding_eV": {"HSE06": 0.52, "r2SCAN": 0.55, "r2SCAN_in_the_large_cell": 0.58}}, {"reaction": "v_Se(-1) + v_Se(0) → v_Se–v_Se(-1)", "binding_eV": {"HSE06": 0.6, "r2SCAN": 0.63, "r2SCAN_in_the_large_cell": 0.67}}], "by_fermi_level_in_HSE06": [{"fermi_level": "the valence band's top", "reaction": "v_Se(0) + v_Se(0) → v_Se–v_Se(0)", "binding_eV": {"HSE06": 0.52}}, {"fermi_level": "mid-gap", "reaction": "v_Se(0) + v_Se(0) → v_Se–v_Se(0)", "binding_eV": {"HSE06": 0.52}}, {"fermi_level": "the conduction band's bottom", "reaction": "v_Se(-1) + v_Se(-1) → v_Se–v_Se(-1) + e⁻", "binding_eV": {"HSE06": 0.31}}], "between_neutral_defects_in_HSE06": {"binding_eV": {"HSE06": 0.52}, "with_their_carriers_in_the_crystal": []}, "further_apart_in_r2SCAN": {"charge": 0, "about": "Some pairings beyond nearest neighbours, on the nearest pair's kinds of site, each relaxed once at its spin, with no search. A negative energy means that it's bound more strongly.", "pairings": [{"sites_apart_Å": 4.68, "energy_above_the_nearest_pair_eV": {"r2SCAN": 0.73}}, {"sites_apart_Å": 4.93, "energy_above_the_nearest_pair_eV": {"r2SCAN": 0.55}}, {"sites_apart_Å": 4.93, "energy_above_the_nearest_pair_eV": {"r2SCAN": 0.57}}]}}, "stable_charges_in_HSE06": [0, -1], "charge_transition_levels": [{"transition": "(0/-1)", "above_valence_band_eV": {"HSE06": 1.07, "r2SCAN": 0.89, "r2SCAN_in_the_large_cell": 0.87}, "below_conduction_band_in_HSE06_eV": 0.38}], "levels_at_or_just_beyond_an_edge_in_HSE06": [{"transition": "(-1/-2)", "above_valence_band_eV": {"HSE06": 1.5, "r2SCAN": 1.28, "r2SCAN_in_the_large_cell": 1.21}, "below_conduction_band_in_HSE06_eV": -0.06}], "parts_alone": {"v_Se": {"stable_charges_in_HSE06": [0, -1], "charge_transition_levels": [{"transition": "(0/-1)", "above_valence_band_eV": {"HSE06": 1.15, "r2SCAN": 0.97, "r2SCAN_in_the_large_cell": 0.95}, "below_conduction_band_in_HSE06_eV": 0.3}]}}, "states": [{"method": "HSE06", "charge": 0, "stable_for_fermi_levels_eV": [0.0, 1.07], "net_spin_μB": 0, "structure": "A 3-fold site of Se is empty. A 3-fold site of Se is empty. The two empty sites are 3.33 Å apart.", "energy_eV": {"HSE06": 10946.282}, "of_which_Kumagai_Oba_correction_eV": 0, "nearest_atoms": ["W -1.39 -0.81 0.00", "W 0.00 1.62 0.00", "W 1.41 -0.81 0.00", "Se -3.14 -0.01 1.64", "Se -3.14 -0.01 -1.64", "Se -1.58 -2.72 1.64", "Se -1.58 -2.72 -1.64", "Se 1.56 2.73 -1.64", "Se 1.56 2.73 1.64", "Se 3.15 -0.02 -1.64", "Se 3.15 -0.02 1.64", "Se -1.56 2.75 1.64", "Se -1.56 2.75 -1.64", "Se 1.60 -2.73 -1.64", "Se 1.60 -2.73 1.64"], "next_state_found": {"method": "HSE06", "higher_by_eV": {"HSE06": 0.49}, "net_spin_μB": 0, "structure": "A 3-fold site of Se is empty. A 3-fold site of Se is empty. The two empty sites are 3.67 Å apart."}}, {"method": "HSE06", "charge": -1, "stable_for_fermi_levels_eV": [1.07, 1.45], "net_spin_μB": 1, "structure": "A 3-fold site of Se is empty. A 3-fold site of Se is empty. The two empty sites are 3.33 Å apart. Of the host's other atoms, these have drawn together: W–W from 3.28 to 2.76 Å and W–W from 3.28 to 2.74 Å. Its largest moments, in μB, are 0.39 on W and 0.37 on W.", "energy_eV": {"HSE06": 10947.347}, "of_which_Kumagai_Oba_correction_eV": 0.397, "nearest_atoms": ["W -1.35 -0.77 0.00", "W -0.09 1.66 0.00", "W 1.40 -0.91 0.00", "Se -1.56 -2.71 1.64", "Se -1.56 -2.71 -1.64", "Se -3.13 0.00 1.64", "Se -3.13 0.00 -1.64", "Se 1.55 2.73 -1.63", "Se 1.55 2.73 1.63", "Se 3.15 -0.03 -1.63", "Se 3.15 -0.03 1.63", "Se -1.59 2.77 1.66", "Se -1.59 2.78 -1.66", "Se 1.62 -2.76 -1.66", "Se 1.62 -2.76 1.66"], "next_state_found": {"method": "HSE06", "higher_by_eV": {"HSE06": 0.51}, "net_spin_μB": 1, "structure": "A 3-fold site of Se is empty. A 3-fold site of Se is empty. The two empty sites are 3.28 Å apart. Its largest moments, in μB, are 0.39 on W, 0.32 on W and 0.20 on W."}}, {"method": "HSE06", "charge": -2, "stable_for_fermi_levels_eV": null, "net_spin_μB": 0, "structure": "A 3-fold site of Se is empty. A 3-fold site of Se is empty. The two empty sites are 3.33 Å apart. Of the host's other atoms, these have drawn together: W–W from 3.28 to 2.60 Å.", "energy_eV": {"HSE06": 10948.852}, "of_which_Kumagai_Oba_correction_eV": 1.073}, {"method": "HSE06", "charge": -3, "stable_for_fermi_levels_eV": null, "net_spin_μB": 1, "structure": "A 3-fold site of Se is empty. A 3-fold site of Se is empty. The two empty sites are 3.67 Å apart. Its largest moments, in μB, are 0.55 on W and 0.41 on W.", "energy_eV": {"HSE06": 10950.954}, "of_which_Kumagai_Oba_correction_eV": 1.71}, {"method": "HSE06", "charge": -4, "stable_for_fermi_levels_eV": null, "net_spin_μB": 0, "structure": "A 3-fold site of Se is empty. A 3-fold site of Se is empty. The two empty sites are 3.67 Å apart.", "energy_eV": {"HSE06": 10952.855}, "of_which_Kumagai_Oba_correction_eV": 2.669}], "search": {"charges_tried": [-4, -3, -2, -1, 0, 1, 2], "r2SCAN_relaxations_in_the_small_cell": 300, "r2SCAN_relaxations_in_the_main_cell": 16, "HSE06_relaxations": 13}, "host_crystal": {"lattice": "measured (Schutte et al., Journal of Solid State Chemistry, 1987, doi:10.1016/0022-4596(87)90057-0), with the atoms relaxed in r²SCAN", "primitive_cell_Å": ["3.2820 0.0000 0.0000", "-1.6410 2.8423 0.0000", "0.0000 0.0000 12.9600"], "atoms_Å": ["W 0.0000 1.8949 3.2400", "W 1.6410 0.9474 9.7200", "Se 0.0000 1.8949 8.0526", "Se 1.6410 0.9474 4.9074", "Se 1.6410 0.9474 1.5726", "Se 0.0000 1.8949 11.3874"], "static_permittivity_in_r2SCAN_xx_yy_zz": [14.7, 14.7, 6.8], "supercells": {"small": {"atoms": 72, "nearest_image_Å": 11.4}, "main": {"atoms": 120, "nearest_image_Å": 13.1, "matrix": [[0, -4, 0], [1, 0, 1], [-5, -3, 0]], "k_point": [0.23, 0.27, 0.25]}, "large": {"atoms": 240, "nearest_image_Å": 18.3}}}, "run_times": ["search of many r²SCAN relaxations, four at a time, in the small cell, 10 runs (70 to 71 atoms): 1,399 to 3,786 s each on 16 vCPUs (AMD EPYC).", "r²SCAN relaxation, in the main cell, 23 runs: 88 to 877 s each on 8 vCPUs (AMD EPYC, Intel Xeon).", "HSE06 band edges, in the primitive cell (6 atoms): 15 s on 32 vCPUs (AMD EPYC).", "r²SCAN band edges, in the primitive cell, 2 runs (6 atoms): 6 to 10 s each on 32 vCPUs (AMD EPYC).", "HSE06 relaxation, in the main cell, 14 runs: 8 to 50 s each on one H100.", "r²SCAN relaxation, in the large cell, 4 runs: 6 to 20 s each on one H100."]}